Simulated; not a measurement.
{"formula": "K2Ti6O13", "space_group": "C2/m", "property": "relaxed structure and ground state", "method": {"name": "SCAN", "program": "VASP 6.6.1", "in_general": "The crystal is relaxed with density functional theory in VASP, a plane-wave PAW code, using SCAN, a meta-GGA functional, with spin. DFT starts from a learned potential's guess (PET-MAD or PET-OMat) where that lies near the starting structure, and from the starting structure too where the guess goes far. A few collinear magnetic orders are tried wherever a moment survives, and the relaxation keeps the starting symmetry unless such an order lowers it. All this is at 0 K, for perfectly ordered crystals, without zero-point energy, spin–orbit coupling, a Hubbard U or long-range dispersion forces. VASP gives the energies, forces and stresses, and our own optimiser moves the atoms and the cell, with the stress corrected for the finite cutoff."}, "values": {"volume_Å3_per_atom": 12.6, "density_g_per_cm3": 3.6, "formation_energy_eV_per_atom": -3.247, "band_gap_eV": 3.3, "least_direct_gap_eV": 3.38, "magnetic_order": "none"}, "structure": {"cell": {"a": 15.572, "b": 3.779, "c": 9.126, "beta": 99.84}, "sites": [["K", "4i", 0.4546, 0, 0.245], ["Ti", "4i", 0.1148, 0, 0.0954], ["Ti", "4i", 0.1706, 0, 0.4368], ["Ti", "4i", 0.2317, 0, 0.7751], ["O", "2a", 0, 0, 0], ["O", "4i", 0.0776, 0, 0.2899], ["O", "4i", 0.1342, 0, 0.6149], ["O", "4i", 0.1662, 0, 0.9142], ["O", "4i", 0.2394, 0, 0.2408], ["O", "4i", 0.2967, 0, 0.572], ["O", "4i", 0.3577, 0, 0.8879]], "relaxed_in": "SCAN", "starting_structure": "a measured one from the Crystallography Open Database", "before_relaxation": {"space_group": "C2/m", "cell": {"a": 15.582, "b": 3.82, "c": 9.112, "beta": 99.76}, "sites": [["K", "4i", 0.454, 0, 0.2474], ["Ti", "4i", 0.1142, 0, 0.098], ["Ti", "4i", 0.1716, 0, 0.4386], ["Ti", "4i", 0.2325, 0, 0.7762], ["O", "2a", 0, 0, 0], ["O", "4i", 0.0764, 0, 0.291], ["O", "4i", 0.133, 0, 0.616], ["O", "4i", 0.1677, 0, 0.917], ["O", "4i", 0.237, 0, 0.237], ["O", "4i", 0.2964, 0, 0.572], ["O", "4i", 0.3591, 0, 0.891]]}}, "measured": ["Measured at an unlisted temperature: a = 15.582 Å, b = 3.820 Å, c = 9.112 Å and β = 99.76° (Cid-Dresdner and Buerger, Zeitschrift für Kristallographie 117, 411, 1962; COD 9008090). The relaxed volume is 1.0% smaller. In the measured cell, the relaxed fractional coordinates put every atom within 0.05 Å of its measured place."], "notes_on_the_results": {"notes": ["Relaxed K₂Ti₆O₁₃: space group C2/m, 21 atoms in the primitive cell, 12.60 Å³ per atom, 3.60 g/cm³", "Neighbours: K has 8 O at 2.67 to 3.10 Å [3 more O at 3.34 to 3.35 Å]. Ti1, Ti2 and Ti3 have 6 O at 1.76 to 2.26 Å [TiO₆ octahedron, uneven bonds, angles 77 to 110°]. O1 has 2 Ti at 1.85 Å (180° apart) and 4 K at 3.10 Å. O2 and O3 have 2 Ti at 1.80 to 1.96 Å (111° apart) and 2 K at 2.67 to 2.78 Å. O4 has 2 Ti at 1.76 and 1.96 Å (169° apart) and 2 K at 2.88 Å. O5 and O6 have 4 Ti at 1.95 to 2.26 Å. O7 has 3 Ti (2 at 1.94 and 1 at 2.05 Å). The shortest Ti–Ti distance is 3.07 Å, K–Ti 3.44 Å and K–K 3.78 Å.", "Formation energy: −3.247 eV per atom, from bcc K (space group Im-3m), ω-Ti (space group P6/mmm, ferrimagnetic in SCAN, unlike the real metal; SCAN puts this form 27 meV per atom lower than hcp Ti) and O₂ molecules.", "Magnetism: no moments survive from a start with parallel spins.", "Band gap (SCAN): 3.30 eV, indirect, from the zone-boundary point k = (0.5, 0.5, −0.5) to Γ. The least direct gap is 3.38 eV, at a point near k = (0.67, 0.49, 0.21). Here k is in the reciprocal axes of the conventional cell."]}, "run_times": {"this_calculation": ["VASP, SCAN single point (21 atoms, 25 k-points, spin-polarised, light settings): 8.7 min on 4 vCPUs (Intel Xeon).", "VASP, SCAN single point (21 atoms, 80 k-points): 3.4 min on 16 vCPUs (AMD EPYC).", "The learned potential PET-OMat, finite-difference Hessian to precondition DFT's relaxation (21 atoms): 10 s on 4 vCPUs (Intel Xeon).", "VASP, SCAN relaxation (21 atoms, 25 k-points, 4 steps): 4.5 min on 16 vCPUs (AMD EPYC).", "VASP, SCAN single point with band energies (21 atoms, 36 k-points, bands at 134 k-points): 11 min on 16 vCPUs (AMD EPYC).", "Together these used 5.6 vCPU-hours."]}}